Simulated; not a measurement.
{"formula": "CsV3Br12", "space_group": "R3c", "property": "orbital make-up of the electronic states", "method": {"name": "r²SCAN+U+rVV10 (U = 1 eV on V), with Löwdin's projections of the states", "program": "our DFT code", "known_error": "In our tests on eleven compounds of Cr to Ni, VASP's U, which acts on other orbitals than our DFT code's, gave the d states 1 to 9 points more of the valence edge, in one made the lowest empty state another band's, and moved the d states' centre up by up to 0.4 eV and the anion's p down by up to 0.6 in the five where those were compared, while another choice of orbitals often changes a share by 10 to 60% of itself."}, "notes": ["Our DFT code projects the states on free atoms' orbitals, made orthogonal by Löwdin's method, and our own script averages over energy, so counts and shares are approximate.", "A shell's centre is the mean energy of the middle 80% of its filled states, over all its element's atoms, and its marks are the means around their 10% and 90% points. Its count includes its share of the bonds, so a formally empty shell has one too.", "Energies are from the Fermi level, and states are counted down to −17 eV. A shell may have gaps between its marks, so its centre is a mean and needn't be a level. Weight in a distant band can pull a mark far out, and the centre too.", "The U lowers the filled states of the shell that it acts on and raises the empty ones, so these figures depend on its size.", "Densities of states are of both spins, and are converged to about 5%, except beside narrow peaks and in dips. Those at the Fermi level are averaged over about 0.1 eV, so beside a steep edge they take in its tail.", "The empty d shell of Cs isn't projected on, though those of Ca, Sr and Ba are. So the other atoms' figures take in part of that weight, and can read up to about a fifth higher than they would beside one of those three.", "The rest of the states lies in shells that aren't named, such as most elements' outer s, or in no orbital, as between the atoms. Most metals' empty p shells aren't projected on, so their neighbours' counts and shares take in part of that weight.", "These states are calculated without spin–orbit coupling, which would split Br 4p and Cs 5p.", "The remaining notes are on the crystal's structure and ground state.", "r²SCAN+U+rVV10 can choose the wrong magnetic order, or give one to a crystal that really has none."], "caution": "The crystal's structure or ground state is in some doubt; see the notes after the results.", "values": {"filled_shells": {"Cs 5p": {"electrons_per_atom": 6.0, "centre_eV": -7.75, "lower_mark_eV": -7.8, "upper_mark_eV": -7.7}, "V 3d": {"electrons_per_atom": 3.5, "centre_eV": -2.71, "lower_mark_eV": -4.6, "upper_mark_eV": -0.3}, "Br 4p": {"electrons_per_atom": 5.3, "centre_eV": -2.68, "lower_mark_eV": -3.8, "upper_mark_eV": -1.6}}, "states_at_the_fermi_level_per_eV_per_atom": 0.69, "mean_states_per_eV_per_atom_in_ranges_from_the_fermi_level": {"−1.5 to 0 eV": 0.24, "−0.3 to 0 eV": 0.2, "0 to 0.3 eV": 0.43, "0 to 1.5 eV": 0.18}, "shares_at_the_fermi_level_percent": {"V 3d": 63, "Br 4p": 36, "the rest": 1}, "states_at_the_fermi_level_per_eV_per_atom_of_its_element": {"V 3d": 2.31, "Br 4p": 0.34}}, "structure": {"cell": {"a": 11.995, "c": 34.106}, "sites": [["Cs", "6a", 0, 0, 0], ["V", "18b", 0.002, 0.3842, 0.2586], ["Br", "18b", -0.0013, 0.4966, 0.9253], ["Br", "18b", 0.0057, 0.4989, 0.2032], ["Br", "18b", 0.0263, 0.5078, 0.3137], ["Br", "18b", 0.0622, 0.531, 0.5922]], "relaxed_in": "r²SCAN+U+rVV10 (U = 1 eV on V)", "starting_structure": "a calculated one from the Alexandria database"}, "ground_state": {"method": "r²SCAN+U+rVV10", "program": "our DFT code", "energy_above_hull_meV_per_atom": 136, "magnetic_order": "ferromagnetic", "kind_of_order_is_decided_in_this_method": false}, "notes_on_the_results": {"notes": ["Within 1.5 eV of the Fermi level the density of states, per eV and atom and averaged over about 0.1 eV, is highest (1.51) at the lower end of that range. Unaveraged, it is under 0.002, as in a gap or a very light band, from about +0.18 to +1.38 eV.", "The remaining notes are on the crystal's structure and ground state.", "The magnetic order is undecided, since the lowest states are too close to rank with confidence.", "The electrons with a U may settle in several states, and this is the lowest that a search found in this cell.", "The ground state's Fermi level lies less than 0.1 eV above a gap of about 0.3 eV, with 2 electrons between them for every 32 atoms, and about 0.2 eV below a gap of about 1.2 eV, with 4 holes between them for every 32 atoms.", "The crystal comes out as a metal with its U, which suits insulators: a U favours moments, and an order of charges or orbitals that would open a gap can be missed."]}, "run_times": {"this_property": ["Our DFT code, r²SCAN+U+rVV10 single point with density of states (32 atoms, 4×4×4 k-mesh, 7×7×7 k-mesh for the density of states, spin-polarised): 14 min on 16 vCPUs (Intel Xeon)."]}}